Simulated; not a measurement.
{"material": "amorphous Si₉₄Ti₆ oxide", "family": "silicate glasses and oxynitrides", "design": {"base": "Si", "second": "Ti", "second_percent": 6, "third": null, "third_percent": 0, "fourth": null, "fourth_percent": 0, "nitrogen": 0}, "nominal_atomic_percent": {"O": 66.67, "Si": 31.33, "Ti": 2.0}, "method": "One cell of this glass, which learned potentials quenched from the melt and DFT then relaxed. One cell's values scatter about the glass's. Springs kept the hot anions from pairing. So fast a quench leaves more disorder than a real glass has, and the composition may really crystallise or unmix. VASP then calculated the cells in r²SCAN+rVV10 at one k-point, without spin. A cell counts as relaxed if no force is over 0.15 eV/Å. A learned potential proposes how the ions follow a strain or a field, and directions in which it slides are pinned. That can leave one cell's modulus a fifth too high. The moduli are Voigt's averages, an upper bound. Neighbours are counted within 1.32 times the cation's usual distance to its three nearest anions, and their means are over the cations. The mean bond length averages each kind of bond's median. The formation energy is from the elements' crystals and molecules, whose runs had their own cutoff and k-meshes, with no correction. The electrons' responses are plain r²SCAN's. The spectrum is of independent electrons on a finer mesh, with the empty bands raised by HSE06's shift. Tauc's line is fitted where α is 30,000 to 100,000 per cm, and no gap is given where it ends well below the cells' lowest transitions. The index is at 633 nm, from ε∞ in a finite field, with that spectrum's dispersion.", "check_against_measurements": {"summary": "Against measurements on dense films and bulk glasses of oxides and oxynitrides, this method's mean error, and its root-mean-square error in a change, were: density 1% low and 5% (45 cases); Young's modulus 18% low and 21% (29 cases); index 1% high and 3% (34 cases); dielectric constant κ 3% low and 37% (76 cases); Tauc gap 13% low and 23% (31 cases, and 1 with no value). Over amorphous materials of all sorts, they were 1% high and 2% for 50 bond lengths, and 1% high and 13% for 53 coordination numbers. No formation energy or thermal conductivity was compared.", "properties": {"density": {"bar": "met", "least_change_taken_as_resolved": "12%"}, "Young's modulus": {"bar": "missed, with an error in a change of 21% (23% among films), against a bar of 11% and 64% for predicting no change", "least_change_taken_as_resolved": "26%"}, "refractive index": {"bar": "missed, with an error in a change of 4.1% among films, against a bar of 3.5% and 19% for predicting no change", "least_change_taken_as_resolved": "7%"}, "dielectric constant κ": {"bar": "missed, with an error in a change of 37% (45% among films), against a bar of 15% and 90% for predicting no change", "least_change_taken_as_resolved": "45%"}, "Tauc gap": {"bar": "missed, with an error in a change of 23%, against a bar of 9% and 39% for predicting no change", "least_change_taken_as_resolved": "26%"}, "mean bond length": {"bar": "missed, with an error in a change of 2.7% among films, against a bar of 2% and 22% for predicting no change", "least_change_taken_as_resolved": "4%"}, "mean coordination number": {"bar": "missed, with an error in a change of 13% (15% among films), against a bar of 10% and 69% for predicting no change", "least_change_taken_as_resolved": "17%"}}}, "atoms_in_the_cell": {"O": 66, "Si": 31, "Ti": 2}, "density_g_per_cm3": 2.187, "youngs_modulus_gpa": 61.237, "mean_coordination": 4.0, "mean_bond_length_angstrom": 1.634, "formation_energy_ev_per_atom": -2.987, "static_dielectric_constant": 3.872, "refractive_index": 1.474, "bulk_modulus_gpa": 30.833, "shear_modulus_gpa": 26.192, "electronic_dielectric_constant": 2.146, "hse06_gap_between_levels_at_gamma_ev": 6.069, "failures": [], "structure_from_the_learned_potential": {"cubic_cell_side_angstrom": 11.541, "positions_angstrom": {"O": [[2.27, 6.821, 3.607], [7.838, 2.15, 0.58], [8.765, 9.57, 3.639], [10.595, 7.267, 10.146], [8.269, 11.059, 11.002], [0.383, 7.808, 5.181], [4.808, 0.875, 4.936], [2.427, 5.887, 0.557], [9.08, 0.656, 4.442], [10.137, 1.181, 11.457], [6.479, 5.957, 6.987], [6.973, 4.399, 11.065], [7.943, 8.424, 10.392], [10.389, 5.128, 3.367], [1.691, 3.895, 7.971], [9.434, 3.621, 10.682], [1.78, 9.303, 3.349], [2.644, 5.934, 9.356], [10.664, 6.605, 1.166], [3.841, 11.0, 9.155], [10.515, 5.675, 5.979], [0.889, 2.807, 3.224], [5.515, 3.258, 3.496], [4.48, 4.882, 10.942], [5.733, 4.178, 8.728], [6.021, 7.855, 0.496], [10.584, 7.708, 7.476], [7.942, 3.032, 4.242], [11.494, 3.211, 0.714], [3.067, 1.056, 11.321], [2.189, 3.683, 10.537], [4.253, 10.371, 3.438], [1.382, 6.355, 7.105], [8.542, 0.024, 1.94], [0.854, 8.462, 0.085], [5.633, 9.199, 9.805], [5.896, 3.61, 6.085], [3.873, 5.156, 7.12], [8.708, 4.701, 1.428], [2.884, 2.832, 4.954], [2.91, 4.358, 2.92], [0.918, 0.939, 1.523], [1.501, 10.819, 10.342], [8.693, 7.042, 2.756], [9.884, 9.642, 9.294], [6.162, 6.562, 9.78], [9.888, 9.093, 0.365], [6.736, 5.431, 4.448], [10.084, 2.14, 2.64], [3.884, 8.323, 1.969], [2.267, 1.508, 8.919], [2.734, 10.613, 1.329], [2.854, 8.621, 5.562], [3.411, 1.431, 2.36], [5.103, 7.404, 5.456], [7.723, 7.69, 5.171], [6.744, 11.129, 3.861], [10.328, 3.112, 5.087], [5.229, 9.971, 5.802], [0.018, 2.57, 9.62], [4.164, 8.655, 7.759], [4.982, 6.15, 2.25], [0.975, 4.686, 4.889], [6.448, 8.34, 2.992], [0.827, 8.768, 8.98], [3.115, 8.734, 10.221]], "Si": [[3.137, 9.663, 2.539], [8.223, 3.715, 0.218], [10.686, 2.643, 10.956], [9.603, 5.852, 2.156], [2.412, 5.353, 7.847], [1.57, 9.192, 10.356], [2.508, 0.675, 1.254], [1.916, 3.719, 4.029], [2.687, 0.315, 9.921], [6.538, 6.643, 5.524], [6.42, 7.983, 10.492], [4.345, 8.655, 6.157], [11.519, 6.87, 6.455], [10.812, 8.344, 8.926], [10.887, 7.815, 0.121], [4.176, 9.408, 9.19], [2.897, 5.125, 10.752], [8.674, 0.734, 0.496], [1.795, 8.109, 4.457], [0.052, 2.235, 2.007], [5.294, 10.944, 4.52], [5.408, 7.68, 1.947], [10.892, 4.619, 4.82], [5.849, 5.009, 10.121], [8.969, 9.634, 10.656], [1.557, 2.919, 9.251], [8.305, 11.122, 3.474], [7.952, 8.17, 3.626], [6.561, 3.819, 4.581], [9.353, 2.235, 4.111], [5.453, 4.699, 7.226]], "Ti": [[3.155, 6.011, 2.247], [4.153, 2.139, 3.854]]}}, "structure_relaxed_by_dft": {"cubic_cell_side_angstrom": 11.537, "positions_angstrom": {"O": [[2.274, 6.817, 3.609], [7.834, 2.147, 0.596], [8.77, 9.561, 3.646], [10.61, 7.264, 10.145], [8.272, 11.053, 11.004], [0.372, 7.817, 5.166], [4.822, 0.877, 4.947], [2.399, 5.911, 0.544], [9.07, 0.656, 4.446], [10.134, 1.188, 11.466], [6.476, 5.951, 6.984], [6.949, 4.377, 11.06], [7.957, 8.415, 10.383], [10.392, 5.112, 3.359], [1.685, 3.901, 7.962], [9.419, 3.622, 10.686], [1.782, 9.302, 3.337], [2.641, 5.942, 9.34], [10.666, 6.595, 1.171], [3.844, 10.988, 9.152], [10.503, 5.681, 5.97], [0.89, 2.788, 3.235], [5.508, 3.266, 3.478], [4.466, 4.904, 10.951], [5.694, 4.182, 8.723], [6.04, 7.848, 0.5], [10.586, 7.721, 7.472], [7.937, 3.037, 4.234], [11.489, 3.223, 0.723], [3.076, 1.064, 11.31], [2.188, 3.691, 10.527], [4.248, 10.37, 3.445], [1.372, 6.359, 7.088], [8.536, 0.017, 1.946], [0.864, 8.46, 0.101], [5.643, 9.19, 9.805], [5.884, 3.612, 6.072], [3.86, 5.171, 7.093], [8.689, 4.709, 1.428], [2.899, 2.845, 4.947], [2.89, 4.355, 2.889], [0.92, 0.942, 1.504], [1.511, 10.815, 10.345], [8.695, 7.035, 2.765], [9.898, 9.644, 9.3], [6.166, 6.555, 9.777], [9.891, 9.085, 0.373], [6.729, 5.434, 4.439], [10.079, 2.137, 2.638], [3.896, 8.325, 1.964], [2.264, 1.509, 8.911], [2.749, 10.611, 1.316], [2.848, 8.612, 5.561], [3.401, 1.425, 2.369], [5.097, 7.397, 5.451], [7.726, 7.683, 5.181], [6.74, 11.109, 3.858], [10.322, 3.109, 5.088], [5.224, 9.958, 5.807], [0.019, 2.577, 9.627], [4.16, 8.637, 7.764], [4.971, 6.137, 2.239], [0.977, 4.684, 4.882], [6.446, 8.324, 3.002], [0.847, 8.76, 8.987], [3.13, 8.725, 10.237]], "Si": [[3.144, 9.662, 2.532], [8.205, 3.714, 0.225], [10.678, 2.653, 10.961], [9.6, 5.845, 2.159], [2.404, 5.361, 7.83], [1.585, 9.186, 10.368], [2.511, 0.676, 1.246], [1.917, 3.717, 4.02], [2.693, 0.319, 9.912], [6.533, 6.64, 5.522], [6.434, 7.974, 10.489], [4.337, 8.642, 6.16], [11.505, 6.88, 6.441], [10.823, 8.346, 8.925], [10.895, 7.807, 0.131], [4.183, 9.395, 9.193], [2.884, 5.14, 10.744], [8.671, 0.732, 0.505], [1.791, 8.109, 4.448], [0.054, 2.232, 2.008], [5.293, 10.935, 4.528], [5.414, 7.666, 1.946], [10.887, 4.615, 4.819], [5.831, 5.005, 10.12], [8.977, 9.629, 10.657], [1.554, 2.923, 9.242], [8.305, 11.112, 3.48], [7.953, 8.161, 3.634], [6.553, 3.822, 4.569], [9.347, 2.235, 4.11], [5.436, 4.702, 7.216]], "Ti": [[3.143, 6.011, 2.233], [4.161, 2.129, 3.856]]}}, "run_times": ["melt and quench on the learned potential PET-MAD-S 1.6 (with VASP's single points, to correct its pressure), 6 runs (99 atoms): 4,328 to 8,093 s each on 4 vCPUs (AMD EPYC).", "r²SCAN+rVV10 relaxation in VASP, 6 runs (99 atoms): 255 to 745 s each on 16 vCPUs (AMD EPYC, Intel Xeon).", "r²SCAN response to a field in VASP, 4 runs (99 atoms): 1,248 to 1,604 s each on 16 vCPUs (AMD EPYC).", "r²SCAN+rVV10 force constants in VASP, 4 runs (99 atoms): 479 to 1,087 s each on 16 vCPUs (AMD EPYC, Intel Xeon).", "r²SCAN+rVV10 elastic constants in VASP, 6 runs (99 atoms): 635 to 1,236 s each on 16 vCPUs (AMD EPYC, Intel Xeon).", "HSE06 levels in VASP, 4 runs (99 atoms): 116 to 211 s each on 16 vCPUs (AMD EPYC, Intel Xeon).", "r²SCAN optical spectrum in VASP, 4 runs (99 atoms): 381 to 643 s each on 16 vCPUs (AMD EPYC, Intel Xeon).", "r²SCAN response to a field in VASP (again, by damped steps, as the Born charges had missed their sum rule), 3 runs (99 atoms): 1,603 to 2,859 s each on 16 vCPUs (AMD EPYC)."]}